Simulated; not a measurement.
{"formula": "Ni4Fe4PdS8", "space_group": "F-43m", "property": "electric field gradients and quadrupole couplings", "method": {"name": "r²SCAN", "program": "our DFT code", "known_error": "In our tests on 74 crystals, none a known magnet or with a U, 83 quadrupole couplings lay typically 10% from the measured ones, but small ones can be far off, and in four salts with nearly degenerate d orbitals Fe's Mössbauer splittings were mostly 1.6 to 3 times too large."}, "notes": ["The gradients are for atoms at rest. Vzz is the tensor's principal value of largest size. A coupling is the size of eQVzz/h, for the isotope's tabulated quadrupole moment Q (Stone, IAEA, INDC(NDS)-0833, 2021). A site's number counts its element's sites in the structure's order.", "The gradient at Ni is less sure than the known error says. In our repeats of gradients over 0.3 × 10²¹ V/m² that passed our other checks, our DFT code's and VASP's sizes differed by over a quarter at 17 of 48 sites of Ni and 12 of 44 of Ir, against 4% of all others.", "The remaining notes are on the crystal's structure and ground state.", "r²SCAN can give a metal moments that are too large, or that the real one lacks, and can choose the wrong order."], "caution": "Some of these results are doubtful; see the notes after them.", "values": {"sites": {"Ni": {"Vzz_1e21_V_per_m2": -1.48, "asymmetry": 0.53, "isotope": "61Ni", "quadrupole_coupling_size_MHz": 5.78, "highest_NQR_line_MHz": 3.02}, "Fe": {"Vzz_1e21_V_per_m2": 3.36, "asymmetry": 0.16}, "Pd": {"Vzz_1e21_V_per_m2": null}, "S1": {"Vzz_1e21_V_per_m2": -0.22, "asymmetry": 0.0, "Vzz_axis": "along ⟨100⟩", "isotope": "33S", "quadrupole_coupling_size_MHz": 0.373, "highest_NQR_line_MHz": 0.187}, "S2": {"Vzz_1e21_V_per_m2": 0.1, "asymmetry": 0.0, "Vzz_axis": "along ⟨100⟩", "isotope": "33S", "quadrupole_coupling_size_MHz": 0.172, "highest_NQR_line_MHz": 0.086}, "S3": {"Vzz_1e21_V_per_m2": -4.78, "asymmetry": 0.16, "Vzz_axis": "along ⟨110⟩", "isotope": "33S", "quadrupole_coupling_size_MHz": 8.02, "highest_NQR_line_MHz": 4.03}}}, "structure": {"cell": {"a": 10.3}, "sites": [["Ni", "16e", 0.3722, 0.3722, 0.3722], ["Fe", "16e", 0.6236, 0.6236, 0.6236], ["Pd", "4a", 0, 0, 0], ["S", "4c", 0.25, 0.25, 0.25], ["S", "4d", 0.75, 0.75, 0.75], ["S", "24f", 0.247, 0, 0]], "relaxed_in": "r²SCAN", "starting_structure": "a calculated one from the Alexandria database"}, "ground_state": {"method": "r²SCAN", "program": "our DFT code", "energy_above_hull_meV_per_atom": 7, "magnetic_order": "antiferromagnetic"}, "notes_on_the_results": {"notes": ["In 10²¹ V/m², Vzz comes out as +0.79 (asymmetry 0.00) at Pd. That isn't given as a value, since it's what is left of large parts that cancel, on which our codes have disagreed.", "At S1, a coarser mesh of k-points changes the gradient by 13%.", "By Löwdin's projections, S1's p orbital along the axis of Vzz holds 1.59 electrons, and the two across it 1.58 each on average; S2's p orbital along the axis of Vzz holds 1.64 electrons, and the two across it 1.64 each on average; S3's p orbital along the axis of Vzz holds 1.62 electrons, and the two across it 1.54 each on average. These counts move charge from anions to cations, so they compare only between sites with like neighbours, and to about 0.03 electron. In our tests an imbalance of under 0.2 electron followed the gradient poorly.", "The structure's symmetry would allow no gradient at S1 and S2, but the magnetic order, or a distortion too slight to be shown, breaks that symmetry.", "At Ni and Fe, a coarser mesh of k-points may change the gradient by up to a quarter, or by 0.04 × 10²¹ V/m² where it is small.", "The gradients are those of the magnetic state, whose order, uneven filling of the orbitals or slight distortion can give a site a gradient or an asymmetry that the structure's symmetry forbids. Where it makes a site's atoms differ, the largest is given. Vzz runs from −4.78 to −3.74 at S3. An NQR line leaves out the hyperfine field of that order, which would split it.", "The remaining notes are on the crystal's structure and ground state.", "In its magnetic order, a distortion strains the crystal by up to 0.9% and shifts atoms by up to 0.07 Å, which is averaged out in the structure that is given."]}, "run_times": {"this_property": ["Our DFT code, r²SCAN single point with electric field gradients, 2 runs (17 atoms, spin-polarised): 2.0 min (7×7×7 k-mesh) and 3.0 min (9×9×9 k-mesh) on 16 vCPUs (AMD EPYC).", "Our DFT code, r²SCAN single point (17 atoms, 432 k-points, spin-polarised): 2.6 min on 16 vCPUs (AMD EPYC).", "Together these used 2.0 vCPU-hours."]}}